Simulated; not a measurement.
{"material": "amorphous Zn₄₁Sn₂₅W₂₀Ga₁₄ oxide", "family": "amorphous oxide semiconductors", "design": {"base": "Zn", "second": "Ga", "second_percent": 14, "third": "Sn", "third_percent": 25, "fourth": "W", "fourth_percent": 20}, "nominal_atomic_percent": {"Ga": 5.15, "O": 63.24, "Sn": 9.19, "W": 7.35, "Zn": 15.07}, "method": "One cell of this glass, which learned potentials quenched from the melt and DFT then relaxed. One cell's values scatter about the glass's. Springs kept the hot anions from pairing. So fast a quench leaves more disorder than a real glass has, and the composition may really crystallise or unmix. VASP then calculated the cells in r²SCAN+rVV10 at one k-point, without spin. A cell counts as relaxed if no force is over 0.15 eV/Å. A learned potential proposes how the ions follow a strain or a field, and directions in which it slides are pinned. That can leave one cell's modulus a fifth too high. The moduli are Voigt's averages, an upper bound. Neighbours are counted within 1.32 times the cation's usual distance to its three nearest anions, and their means are over the cations. The mean bond length averages each kind of bond's median. The formation energy is from the elements' crystals and molecules, whose runs had their own cutoff and k-meshes, with no correction. The electrons' responses are plain r²SCAN's. ε∞ is from our DFT code, by perturbation theory on a 3×3×3 mesh, with the cells as VASP had relaxed them. The ions' part of κ is VASP's, with Born charges from a finite field at one k-point. The spectrum is VASP's, of independent electrons on a 3×3×3 mesh, with the empty bands raised by HSE06's shift. Tauc's line is fitted where α is 30,000 to 200,000 per cm, and no gap is given where it ends well below the cells' lowest transitions. The index is at 633 nm, from our DFT code's ε∞, with that spectrum's dispersion.", "check_against_measurements": {"summary": "Against measurements on dense films and bulk glasses of oxides and oxynitrides, this method's mean error, and its root-mean-square error in a change, were: density 1% low and 5% (45 cases); Young's modulus 18% low and 21% (29 cases); index 1% high and 3% (34 cases); dielectric constant κ 3% low and 37% (76 cases); Tauc gap 13% low and 23% (31 cases, and 1 with no value). Over amorphous materials of all sorts, they were 1% high and 2% for 50 bond lengths, and 1% high and 13% for 53 coordination numbers. No formation energy or thermal conductivity was compared. Those cases had ε∞ from VASP's finite field at one k-point, so the index and κ with our DFT code's ε∞ haven't been compared with measurements.", "properties": {"density": {"bar": "met", "least_change_taken_as_resolved": "12%"}, "Young's modulus": {"bar": "missed, with an error in a change of 21% (23% among films), against a bar of 11% and 64% for predicting no change", "least_change_taken_as_resolved": "26%"}, "refractive index": {"bar": "missed, with an error in a change of 4.1% among films, against a bar of 3.5% and 19% for predicting no change", "least_change_taken_as_resolved": "7%"}, "dielectric constant κ": {"bar": "missed, with an error in a change of 37% (45% among films), against a bar of 15% and 90% for predicting no change", "least_change_taken_as_resolved": "57%"}, "mean bond length": {"bar": "missed, with an error in a change of 2.7% among films, against a bar of 2% and 22% for predicting no change", "least_change_taken_as_resolved": "4%"}, "mean coordination number": {"bar": "missed, with an error in a change of 13% (15% among films), against a bar of 10% and 69% for predicting no change", "least_change_taken_as_resolved": "17%"}}}, "atoms_in_the_cell": {"Ga": 4, "O": 63, "Sn": 9, "W": 8, "Zn": 15}, "density_g_per_cm3": 6.097, "youngs_modulus_gpa": 85.353, "mean_coordination": 4.917, "mean_bond_length_angstrom": 1.975, "formation_energy_ev_per_atom": -1.89, "static_dielectric_constant": 11.847, "refractive_index": 2.012, "tauc_gap_ev": 3.772, "bulk_modulus_gpa": 83.402, "shear_modulus_gpa": 32.101, "electronic_dielectric_constant": 3.881, "hse06_gap_between_levels_at_gamma_ev": 3.535, "failures": [], "structure_from_the_learned_potential": {"cubic_cell_side_angstrom": 10.981, "positions_angstrom": {"Ga": [[3.017, 8.277, 4.721], [7.488, 6.854, 10.881], [9.473, 0.99, 9.341], [8.163, 6.864, 3.214]], "O": [[10.058, 9.359, 6.941], [7.05, 9.245, 6.986], [1.721, 10.434, 1.249], [4.779, 7.725, 3.83], [0.473, 5.413, 1.79], [6.865, 7.811, 9.343], [6.078, 0.032, 10.293], [4.637, 5.019, 8.618], [0.253, 2.886, 0.779], [0.751, 5.912, 8.878], [0.019, 0.555, 10.162], [5.454, 3.731, 6.297], [7.429, 0.091, 2.64], [9.678, 6.389, 4.18], [7.267, 5.092, 0.244], [6.749, 1.568, 7.456], [7.222, 4.193, 8.279], [10.271, 9.5, 4.318], [0.823, 0.749, 6.96], [4.145, 8.428, 6.202], [9.473, 2.281, 8.017], [1.193, 3.18, 8.855], [9.565, 9.91, 0.838], [5.931, 7.47, 0.813], [9.261, 7.572, 10.1], [4.1, 4.762, 4.19], [3.974, 2.334, 8.193], [5.923, 1.959, 1.898], [2.418, 0.802, 9.34], [7.771, 8.374, 4.313], [2.848, 5.626, 6.675], [2.144, 6.709, 4.395], [10.59, 4.498, 6.767], [5.838, 2.719, 9.829], [0.102, 8.151, 2.26], [8.654, 7.256, 1.486], [6.834, 1.844, 4.654], [4.173, 1.622, 3.628], [4.86, 10.351, 2.096], [2.165, 2.989, 2.745], [3.434, 7.701, 1.52], [0.905, 4.609, 4.327], [3.567, 9.779, 10.735], [2.598, 9.499, 3.37], [9.25, 0.613, 5.502], [6.701, 5.748, 3.262], [4.272, 4.815, 1.473], [9.002, 6.948, 7.1], [3.769, 7.63, 8.868], [1.583, 9.308, 5.754], [5.695, 10.356, 4.68], [9.579, 4.429, 9.708], [8.44, 1.826, 10.69], [8.135, 4.043, 5.642], [1.609, 9.206, 8.417], [2.473, 3.037, 5.77], [0.838, 0.522, 4.324], [4.614, 10.727, 8.184], [8.467, 10.408, 8.952], [6.136, 6.468, 6.211], [9.994, 3.333, 3.239], [3.37, 2.031, 0.369], [0.714, 8.337, 10.678]], "Sn": [[7.733, 3.588, 10.134], [1.471, 10.188, 10.116], [4.351, 1.027, 9.872], [8.3, 2.141, 6.336], [6.576, 10.751, 8.262], [8.564, 8.44, 8.319], [4.137, 2.931, 1.955], [6.029, 8.37, 5.368], [5.013, 6.445, 2.272]], "W": [[10.13, 8.299, 0.715], [2.583, 4.803, 5.148], [10.902, 4.408, 8.498], [3.394, 9.493, 1.646], [0.477, 3.724, 2.312], [5.932, 0.791, 3.579], [0.207, 10.447, 5.896], [5.362, 3.537, 8.064]], "Zn": [[3.383, 9.346, 7.745], [0.688, 10.064, 2.957], [7.164, 0.783, 0.762], [6.15, 4.838, 4.893], [7.769, 5.532, 7.01], [1.439, 2.073, 10.535], [1.857, 7.39, 9.095], [5.015, 8.115, 10.195], [9.519, 7.938, 5.462], [0.535, 6.64, 3.373], [2.312, 1.68, 4.328], [2.156, 2.005, 7.561], [4.507, 6.583, 7.405], [9.876, 4.54, 4.882], [8.611, 10.431, 4.015]]}}, "structure_relaxed_by_dft": {"cubic_cell_side_angstrom": 10.94, "positions_angstrom": {"Ga": [[3.0, 8.252, 4.704], [7.456, 6.847, 10.83], [9.44, 1.004, 9.329], [8.134, 6.831, 3.202]], "O": [[10.02, 9.32, 6.932], [7.038, 9.216, 6.942], [1.723, 10.408, 1.237], [4.762, 7.706, 3.803], [0.453, 5.393, 1.749], [6.827, 7.787, 9.273], [6.069, 10.926, 10.263], [4.599, 4.992, 8.601], [0.218, 2.85, 0.764], [0.738, 5.872, 8.837], [0.026, 0.546, 10.133], [5.399, 3.712, 6.259], [7.404, 0.095, 2.632], [9.65, 6.36, 4.169], [7.215, 5.087, 0.285], [6.724, 1.577, 7.442], [7.186, 4.171, 8.265], [10.232, 9.469, 4.308], [0.812, 0.765, 6.947], [4.135, 8.403, 6.182], [9.447, 2.313, 8.006], [1.183, 3.156, 8.849], [9.519, 9.882, 0.815], [5.922, 7.494, 0.819], [9.225, 7.55, 10.048], [4.088, 4.718, 4.118], [3.967, 2.307, 8.186], [5.919, 1.979, 1.9], [2.419, 0.777, 9.308], [7.747, 8.344, 4.296], [2.859, 5.622, 6.627], [2.139, 6.673, 4.357], [10.562, 4.449, 6.723], [5.817, 2.687, 9.807], [0.105, 8.141, 2.259], [8.637, 7.219, 1.476], [6.82, 1.842, 4.658], [4.17, 1.632, 3.626], [4.86, 10.34, 2.107], [2.148, 2.972, 2.708], [3.398, 7.669, 1.522], [0.901, 4.569, 4.283], [3.576, 9.744, 10.703], [2.591, 9.504, 3.362], [9.215, 0.601, 5.509], [6.668, 5.716, 3.23], [4.245, 4.818, 1.4], [8.991, 6.902, 7.087], [3.756, 7.614, 8.849], [1.586, 9.28, 5.726], [5.678, 10.317, 4.682], [9.514, 4.425, 9.692], [8.416, 1.825, 10.688], [8.085, 4.038, 5.613], [1.579, 9.161, 8.361], [2.467, 3.022, 5.751], [0.807, 0.543, 4.305], [4.6, 10.679, 8.15], [8.446, 10.383, 8.909], [6.117, 6.439, 6.179], [9.903, 3.316, 3.21], [3.374, 2.005, 0.389], [0.728, 8.28, 10.637]], "Sn": [[7.686, 3.579, 10.141], [1.462, 10.131, 10.07], [4.348, 1.003, 9.855], [8.273, 2.149, 6.322], [6.556, 10.707, 8.225], [8.548, 8.416, 8.272], [4.13, 2.952, 1.955], [6.008, 8.335, 5.344], [4.987, 6.428, 2.241]], "W": [[10.096, 8.264, 0.708], [2.581, 4.782, 5.107], [10.837, 4.365, 8.469], [3.392, 9.469, 1.654], [0.443, 3.702, 2.294], [5.907, 0.793, 3.573], [0.199, 10.421, 5.882], [5.342, 3.517, 8.029]], "Zn": [[3.352, 9.321, 7.698], [0.661, 10.054, 2.929], [7.155, 0.742, 0.77], [6.146, 4.782, 4.851], [7.73, 5.516, 6.995], [1.463, 2.048, 10.528], [1.85, 7.34, 9.051], [5.007, 8.166, 10.155], [9.519, 7.892, 5.454], [0.531, 6.615, 3.336], [2.306, 1.67, 4.3], [2.157, 2.001, 7.536], [4.517, 6.571, 7.402], [9.843, 4.513, 4.862], [8.558, 10.368, 4.02]]}}, "run_times": ["r²SCAN response to a field in our DFT code, 4 runs (98 to 100 atoms): 30 to 33 s each on one H100."]}